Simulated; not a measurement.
{"property": "binding of a point defect to a dislocation", "host": "CdTe", "host_structure": "zinc-blende", "dislocation": "30° Shockley partial", "burgers_vector": "1/6⟨112⟩, 2.68 Å long", "line": "⟨110⟩", "glide_plane": "{111}", "core": "Te core", "form": "another bonding, which relaxed from the start 'glide set, with its core atoms paired along the line'", "defect": "Sb in place of Te", "series": ["Substitutes for Te, and its vacancy, at the 30° Shockley partial (Te core) in CdTe, by defect", "Sb in place of Te at the dislocations of CdTe, by dislocation"], "definition": "The defect's energy in the perfect crystal less that at its best place found at the core, each over the same cell without it, so that a positive value means attraction. The defect is defined by the atoms added and removed, and may take any shape. The main value has the Fermi level 57% of the way up each method's own gap, which is about as near to the middle as the clean cores stay neutral in HSE06, and on each side the charge that HSE06 makes stable there, among those found. The cores' own bands keep their filling.", "cell": "A periodic cell of 576 atoms, 18.5 Å long along the line, has two straight dislocations of opposite sign, joined by a ribbon of intrinsic stacking fault. Each lies 22 Å from the nearest other, and the cell was strained to cancel its mean stress, except along the line. The two cores are chemically unlike, and can carry opposite charges, which shifts each one's electrostatic potential. One dislocation takes the defect.", "method": "Plane-wave PAW DFT in our DFT code, at 0 K, with no vibrations or spin–orbit coupling. Every run has a cutoff of 330 eV (the middle of its fade, and below the program's default for many elements), with our DFT code's larger frozen core for Cd and Te, and Gaussian smearing of 0.01 eV. r²SCAN relaxed the structures, at its own lattice. The values in HSE06 and a dielectric-dependent r²SCAN hybrid (13.3% exact exchange, which is 1/ε∞ in r²SCAN) are single points on those. Each supercell's energy follows our DFT code's search for lower electronic states, magnetic ones included. The reference is a perfect supercell of 576 atoms with the same length along the line. Forces are under 0.02 eV/Å, at the k-point (¼, ¼, ¼). Charged cells have Kumagai and Oba's correction, with r²SCAN's static permittivity (a mean of 10.7), and the two cells are aligned by the potential at the atoms farthest from the cores. A charge counts only where our own test finds its carriers bound to the defect, and not spread through the cell or along a core. A carrier that only a hybrid's own relaxation would trap is missed.", "search": "At the core the learned potential PET-MAD made 68 relaxations, from unlike sites and from random leaps. At each charge of the main search another learned potential relaxed 48 starts. DFT relaxed 34 structures: the lowest of those and some sites picked for their strain or bonding, and at other charges its own lowest and some with a bond opened, and some for their likeness to the crystal's best. The perfect crystal was searched likewise, with 9 in DFT. At the charge +1 in the perfect crystal, r²SCAN's lowest state is a triplet, but the energy in HSE06 is that of another structure (3 Cd + 1 Te at 2.76–2.91 Å), which in r²SCAN has no net spin and lies 0.14 eV higher.", "known_errors": "This kind of calculation missed its small check against measurements. In Si, r²SCAN binds neutral O 44% and neutral B 90% more strongly than measured, and neutral Au 53% more weakly, though measurements average over sites. A weaker check of sites, mostly against images of nitride alloys, passed with 9 of 10: in eight cases in GaN, AlN and diamond (four from one experiment) r²SCAN puts the solute on the observed side of the core, as its size alone would, and in GaN it picks the dislocation that gathers more Al, but not the one that gathers more Mg. Binding energies in other hosts, and the charge levels, are unchecked. In 15 repeats, a cell with 1.8 times the atoms changed r²SCAN's binding by 0.025 eV (3%) on average, and by up to 0.08 eV (20%) for a charged dopant in GaAs. In 5, a longer line changed it by 0.016 eV (1%) on average. In 29 random cases, two searches from different seeds, one twice as wide and neither with exchanges of atoms, gave main values within 0.05 eV in 25. For a vacancy and an interstitial in SiC they differed by 0.6 and 0.7 eV (19 and 66%). In 6 cases the energy at some charge differed by over 0.1 eV, so the other charges and the levels are less sure. On 67 bindings in 14 semiconductors, r²SCAN in VASP differed by 0.024 eV (2%) on average, and at most by 0.18 eV (43%), for Cu in InP. That leaves out five in which VASP ended in another spin state, and those in which it gave no value. In 58 tests of r²SCAN, PBEsol and RPBE on small cells, these settings gave forces within 0.5% of those at 600 eV with the default cores.", "doubts": ["A charged defect's binding here includes the electrostatic potential of a charged line, which depends on the distance to the other core, and in a real crystal on its screening."], "charge": {"at_the_core": 1, "in_the_perfect_crystal": -1}, "binding_energy_eV": {"r²SCAN": 0.77, "HSE06": 1.02, "dielectric-dependent r²SCAN hybrid": 0.8}, "agreement": "All find attraction. They span 0.25 eV, or 29% of their mean size.", "by_charge": {"+3": {"r²SCAN at the core": "3 Cd + 1 Te at 2.76–2.85 Å, 0.0 μB, but not stable while the clean core is neutral, so the core itself may hold these carriers", "r²SCAN in the perfect crystal": "leaves holes in a band"}, "+2": {"r²SCAN at the core": "3 Cd + 1 Te at 2.77–2.86 Å, 1.0 μB, but not stable while the clean core is neutral, so the core itself may hold these carriers", "r²SCAN in the perfect crystal": "not calculated"}, "+1": {"r²SCAN at the core": "3 Cd + 1 Te at 2.77–2.90 Å, 0.0 μB", "r²SCAN in the perfect crystal": "4 Cd at 2.77–2.85 Å, 2.0 μB", "binding_eV": {"r²SCAN": 1.94, "HSE06": 2.12}}, "0": {"r²SCAN at the core": "4 Cd at 2.75–2.78 Å, 1.0 μB, and metastable, as freeing carriers to a band gains 0.51 eV", "r²SCAN in the perfect crystal": "4 Cd at 2.77–2.82 Å, 1.0 μB"}, "−1": {"r²SCAN at the core": "4 Cd at 2.73–2.77 Å, 0.0 μB", "r²SCAN in the perfect crystal": "4 Cd at 2.73 Å, 0.0 μB", "binding_eV": {"r²SCAN": -0.18, "HSE06": -0.18}}}, "charge_levels": {"about": "Transitions between the charges that count, in eV above the perfect crystal's valence edge, so with no shallow, hydrogen-like ones. HSE06 has only the charges that r²SCAN makes stable, or nearly so, in or near its gap, at the core or in the crystal. The core's are given only within the window in which the clean core stays neutral, as judged by the clean array's bands and by opening or forming a bond to trap two carriers, with like trials of one. Here it's narrowed by a deeper trap, which separate runs found by relaxing a guest's charged form without the guest.", "r²SCAN": {"crystal's_gap": 1.17, "in_the_perfect_crystal": {"0/−1": 0.2}, "window": [0.55, 1.12], "at_the_core": "none found", "binding_eV_with_the_Fermi_level_at_the_window's_ends": [1.01, -0.13]}, "HSE06": {"crystal's_gap": 1.52, "in_the_perfect_crystal": {"+1/0": 0.28, "0/−1": 0.34}, "window": [0.86, 1.46], "at_the_core": "none found", "binding_eV_with_the_Fermi_level_at_the_window's_ends": [1.03, -0.17]}}, "by_place": {"about": "r²SCAN's binding at each unlike place that it relaxed, with the charge −1 there and in the perfect crystal. It leaves out 2 where the defect didn't hold that charge or the other dislocation changed, which may be lower.", "columns": ["x from the core's middle (Å)", "y", "the clean site's volume (% over the crystal's)", "nearest atoms", "binding (eV)"], "rows": [[-10.2, -11.7, 0.0, "4 Cd at 2.73 Å", 0.0, "between the dislocations"], [3.9, 3.4, 1.3, "4 Cd at 2.73–2.77 Å", -0.18], [-4.3, 3.5, 2.6, "4 Cd at 2.73–2.77 Å", -0.19], [-0.2, 3.3, 3.7, "4 Cd at 2.73–2.78 Å", -0.24], [5.6, -0.4, -1.1, "4 Cd at 2.71–2.74 Å", -0.24], [-4.8, -4.1, -1.7, "4 Cd at 2.72–2.74 Å", -0.24], [3.1, -4.2, -1.8, "4 Cd at 2.71–2.74 Å", -0.29], [-0.9, -4.1, -2.3, "4 Cd at 2.71–2.75 Å", -0.36], [-2.1, -0.3, 4.8, "4 Cd at 2.71–2.81 Å", -0.52], [1.6, -0.4, 6.8, "4 Cd at 2.71–2.82 Å", -0.54]]}, "structures_in_r²SCAN": {"about": "Of the main states. Atoms are given in Å from the guest, with z along the line, and at the core y normal to {111}. The crystal's nearest neighbours are 2.84 Å apart. A Löwdin charge depends on its basis, and suits only a comparison of the two places.", "clean_core": {"period_ang": 9.27, "in_9.27_ang_of_line": {"rings_of_3_4_5_or_7_atoms": {"4": 1}, "atoms_without_their_four_usual_neighbours": {"Te bonded to 3 Cd": 2}}, "shortest_and_longest_bonds_ang": {"Cd–Te": [2.76, 2.94]}, "least_and_greatest_bond_angle_deg": [84, 134]}, "at_the_core": {"ang_from_the_core's_middle": 2.3, "side": "level with its middle", "clean_site's_Voronoi_volume_percent_over_the_crystal's": -1.4, "clean_site's_neighbours": {"Cd": 4}, "electron's_potential_energy_at_the_clean_site_over_the_far_atoms'_eV": 0.56, "nearest_atoms": "3 Cd + 1 Te at 2.77–2.90 Å", "ang_off_its_site": 1.31, "host_atoms_that_moved_over_0.3_bonds": 3, "Lowdin_charge_e": -0.76, "moment_added_to_the_cell_muB": 0.0, "charge_correction_eV": 0.06, "atoms": ["Sb 0.00 0.00 0.00", "Cd 2.53 1.12 0.22", "Cd 0.01 -2.70 0.69", "Cd -2.37 1.08 1.11", "Te -0.07 0.00 -2.90", "Te -4.04 0.18 -1.08", "Te 1.41 -3.84 -1.52", "Te -0.15 0.05 4.39", "Cd -2.65 1.14 -3.34", "Te 3.94 0.14 -2.05", "Te 2.12 3.93 -0.28", "Te 3.82 0.21 2.59", "Cd -0.01 -2.77 -3.69", "Te -2.68 -3.63 1.04", "Te -2.06 3.91 1.69", "Te 1.28 -3.66 3.03", "Cd -4.01 -2.64 -1.23", "Cd 2.38 1.05 -4.26"]}, "in_the_perfect_crystal": {"nearest_atoms": "4 Cd at 2.73 Å", "ang_off_its_site": 0.0, "host_atoms_that_moved_over_0.3_bonds": 0, "Lowdin_charge_e": -1.31, "moment_added_to_the_cell_muB": 0.0, "charge_correction_eV": 0.06, "atoms": ["Sb 0.00 0.00 0.00", "Cd -1.29 0.91 2.23", "Cd -1.29 0.91 -2.23", "Cd 2.57 0.91 0.00", "Cd 0.00 -2.73 0.00", "Te -0.02 0.01 4.64", "Te -0.02 0.01 -4.64", "Te 2.70 3.79 0.00", "Te 4.03 0.01 2.31", "Te 4.03 0.01 -2.31", "Te -2.67 -3.81 0.00", "Te -1.35 3.79 -2.34", "Te -1.35 3.79 2.34", "Te 1.33 -3.81 2.31", "Te 1.33 -3.81 -2.31", "Te -4.02 0.01 -2.34", "Te -4.02 0.01 2.34"]}}, "run_times": ["r²SCAN relaxation of the host alone in the dipole's cell, with a search for lower electronic states, in our DFT code (576 atoms): 81 s on one H200.", "a search of a defect's sites and shapes, with the learned potential PET-MAD, 2 runs (576 atoms): 136 to 258 s each on 16 vCPUs (AMD EPYC, AMD EPYC 9755).", "r²SCAN relaxation of the defect in the dipole's cell, with a search for lower electronic states, in our DFT code, 34 runs (576 atoms): 69 to 234 s each on one H100.", "relaxations with a learned potential, and not DFT, 9 runs (576 atoms): 4 to 12 s each on one shared H100.", "r²SCAN relaxation of the host after the guest has left, in the dipole's cell, with a search for lower electronic states, in our DFT code, 8 runs (576 atoms): 91 to 117 s each on one H100.", "HSE06 single point of the defect in the dipole's cell, with a search for lower electronic states, in our DFT code, 4 runs (576 atoms): 161 to 182 s each on one H100.", "HSE06 single point of the host alone in the dipole's cell, with a search for lower electronic states, in our DFT code (576 atoms): 143 s on one H200.", "r²SCAN relaxation of carriers that the clean core traps, in the dipole's cell, with a search for lower electronic states, in our DFT code, 7 runs (576 atoms): 87 to 180 s each on one H100.", "HSE06 single point of carriers that the clean core traps, in the dipole's cell, with a search for lower electronic states, in our DFT code, 3 runs (576 atoms): 159 to 165 s each on one H100.", "dielectric-dependent r²SCAN hybrid single point of the defect in the dipole's cell, with a search for lower electronic states, in our DFT code (576 atoms): 244 s on one H100.", "dielectric-dependent r²SCAN hybrid single point of the host alone in the dipole's cell, with a search for lower electronic states, in our DFT code (576 atoms): 204 s on one H200.", "r²SCAN relaxation of the host alone in the perfect supercell, with a search for lower electronic states, in our DFT code (576 atoms): 61 s on one H100.", "r²SCAN relaxation of the defect in the perfect supercell, with a search for lower electronic states, in our DFT code, 6 runs (576 atoms): 69 to 414 s each on one H200.", "r²SCAN relaxation of the defect in the perfect supercell, with a search for lower electronic states, in our DFT code, 3 runs (576 atoms): 103 to 266 s each on one H100.", "HSE06 single point of the defect in the perfect supercell, with a search for lower electronic states, in our DFT code, 2 runs (576 atoms): 164 to 248 s each on one H100.", "HSE06 single point of the host alone in the perfect supercell, with a search for lower electronic states, in our DFT code (576 atoms): 135 s on one H200.", "HSE06 single point of the defect in the perfect supercell, with a search for lower electronic states, in our DFT code, 2 runs (576 atoms): 138 to 203 s each on one H200.", "dielectric-dependent r²SCAN hybrid single point of the defect in the perfect supercell, with a search for lower electronic states, in our DFT code (576 atoms): 226 s on one H100.", "dielectric-dependent r²SCAN hybrid single point of the host alone in the perfect supercell, with a search for lower electronic states, in our DFT code (576 atoms): 201 s on one H200."]}